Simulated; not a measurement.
{"formula": "Pm2O3", "space_group": "C2/m", "property": "dielectric response", "method": {"name": "r²SCAN perturbation theory, at 0 K", "program": "our DFT code", "known_error": "In our tests against measurements, in r²SCAN, electronic permittivities of main-group and closed-shell compounds were typically 4% too high (65 crystals), and static ones from 20 to 40 were 16% off (20, mostly measured at room temperature); in oxides with 4f in the core, three electronic ones were within 7% and four static ones under 30 were 1 to 22% off."}, "notes": ["The indices and the reflectance, at normal incidence, hold well below the gap and above the vibrations, and the polarisability is by Clausius and Mossotti's relation. A single permittivity is a mean over directions, and the single index and the reflectance follow from the mean electronic permittivity. The principal indices are listed lowest first, and the birefringence is their spread.", "Tensors have x along a and y in the plane of a and b, and a Born tensor is that of the atom at its site's listed position, with a row for each direction of the field. An element's sites are numbered in the structure's order.", "The listed frequencies are harmonic, at Γ and transverse, with each degenerate set given once. Stability away from Γ wasn't calculated.", "The remaining notes are on the crystal's structure and ground state.", "Pm is calculated as trivalent, with its 4f electrons held in the core, so their moment and levels are left out. Its PAW file is pslibrary's, regenerated with an added f projector that was set by agreement with VASP.", "The gap in r²SCAN is usually too narrow, but the 4f levels that are left out, above all Pr's and Tb's, can really lie inside a wide gap, and make the real one narrower still."], "caution": "The crystal's structure or ground state is in some doubt; see the notes after the results.", "structure": {"cell": {"a": 14.33, "b": 3.651, "c": 8.932, "beta": 99.88}, "sites": [["Pm", "4i", 0.1348, 0, 0.4883], ["Pm", "4i", 0.1903, 0, 0.1378], ["Pm", "4i", 0.4662, 0, 0.1883], ["O", "2a", 0, 0, 0], ["O", "4i", 0.0266, 0, 0.6557], ["O", "4i", 0.297, 0, 0.3737], ["O", "4i", 0.3247, 0, 0.0273], ["O", "4i", 0.371, 0, 0.7148]], "relaxed_in": "r²SCAN", "starting_structure": "a calculated one from the Open Quantum Materials Database"}, "values": {"static_permittivity": 26.6, "electronic_permittivity": 4.28, "ionic_permittivity": 22.4, "refractive_index": 2.07, "principal_refractive_indices": [2.038, 2.083, 2.084], "birefringence": 0.046, "reflectance_below_the_gap": 0.121, "electronic_polarisability_Å3_per_formula_unit": 9.57, "static_permittivity_tensor": [[31.2, 0, -10.2], [0, 20.3, 0], [-10.2, 0, 28.5]], "electronic_permittivity_tensor": [[4.16, 0, 0.04], [0, 4.34, 0], [0.04, 0, 4.33]], "born_charges_e": [{"site": "Pm1", "mean": 3.87, "tensor": [[3.76, 0, 0.06], [0, 3.94, 0], [0.01, 0, 3.91]]}, {"site": "Pm2", "mean": 3.87, "tensor": [[3.66, 0, -0.25], [0, 3.81, 0], [-0.19, 0, 4.14]]}, {"site": "Pm3", "mean": 3.96, "tensor": [[3.82, 0, 0.43], [0, 4.15, 0], [0.4, 0, 3.91]]}, {"site": "O1", "mean": -2.57, "tensor": [[-2.28, 0, 0.03], [0, -2.81, 0], [0.09, 0, -2.62]]}, {"site": "O2", "mean": -2.6, "tensor": [[-2.46, 0, 0.34], [0, -2.68, 0], [0.28, 0, -2.66]]}, {"site": "O3", "mean": -2.58, "tensor": [[-2.36, 0, -0.47], [0, -2.6, 0], [-0.5, 0, -2.77]]}, {"site": "O4", "mean": -2.62, "tensor": [[-2.85, 0, -0.08], [0, -2.4, 0], [-0.04, 0, -2.6]]}, {"site": "O5", "mean": -2.62, "tensor": [[-2.42, 0, -0.03], [0, -2.81, 0], [-0.02, 0, -2.61]]}], "infrared_active_frequencies_cm-1": [62, 71, 102, 105, 132, 171, 210, 233, 241, 266, 270, 282, 348, 359, 391, 397, 423, 437, 507, 532, 569], "permittivity_that_each_adds": [7.36, 0.71, 0.13, 0.39, 1.07, 1.9, 1.3, 3.09, 0.91, 2.14, 0.46, 0.82, 0.09, 1.11, 0.24, 0.14, 0.24, 0.11, 0.11, 0.04, 0.0], "other_optical_frequencies_cm-1": [69, 86, 100, 109, 118, 119, 154, 182, 225, 250, 257, 289, 373, 376, 400, 411, 422, 431, 469, 570, 579], "highest_polar_longitudinal_frequency_cm-1": 601}, "ground_state": {"method": "r²SCAN", "program": "our DFT code", "energy_above_hull_meV_per_atom": 11, "magnetic_order_without_4f_moments": "none"}, "notes_on_the_results": {"notes": ["Of the 22.4 that the ions add to the mean permittivity, 7.36 comes from the vibration at 62 cm⁻¹ (kinetic energy 68% Pm and 32% O), 3.09 from that at 233 cm⁻¹ (91% O) and 2.14 from that at 266 cm⁻¹ (90% O and 10% Pm). The polar vibrations' mean frequency, weighted by what each adds and taken over inverse squares, is 96 cm⁻¹.", "The lowest optical vibration's kinetic energy is 68% Pm and 32% O, and the highest one's 99% O.", "The structure's symmetry forbids piezoelectricity.", "The remaining notes are on the crystal's structure and ground state.", "The crystal lies 11 meV per atom above another structure of this formula, one from the Materials Project in space group Ia-3."]}, "run_times": {"this_property": ["Our DFT code, r²SCAN DFPT Γ-point phonons, permittivity and Born charges with their ground state (15 atoms, 60 k-points, 80-point k-mesh for the field's response in a reduced basis, 192-point k-mesh for the sum of the electric susceptibility): 10 min on 16 vCPUs (Intel Xeon)."]}}